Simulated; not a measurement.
{"formula": "NiAl3", "space_group": "P4_2/n", "property": "plasma frequency and Fermi velocity", "method": {"name": "r²SCAN", "program": "The DFT code and BoltzTraP2 26.3.1", "known_error": "In our tests on 28 metals, its plasma frequencies missed the measured ones by 13% in the median and were mostly too high, most of all in the magnets Fe and FeSn, at 1.7 and 2.6 times the measured."}, "notes": ["BoltzTraP2 interpolated the bands from 3458 irreducible k-points. The sums over the Fermi surface are at 300 K, without spin–orbit coupling. The plasma frequency is Drude's, unscreened. All electrons are taken to have one mean free path λ, which isn't calculated. Correlations that make electrons heavier are left out."], "caution": "The crystal's structure or ground state is in some doubt; see the notes after the results.", "structure": {"origin_choice": 2, "cell": {"a": 9.73, "c": 4.784}, "sites": [["Ni", "8g", 0.0378, 0.2073, 0.0301], ["Al", "8g", 0.0252, 0.5766, 0.7321], ["Al", "8g", 0.1127, 0.2175, 0.5352], ["Al", "8g", 0.1407, 0.666, 0.2176]], "relaxed_in": "r²SCAN", "starting_structure": "a calculated one from the Open Quantum Materials Database"}, "values": {"plasma_frequency_eV": 4.08, "rms_fermi_velocity_1e5_m_per_s": 5.06, "resistivity_times_mean_free_path_1e-16_ohm_m2": 16.4, "lowest_plasma_frequency_eV": 3.78, "highest_plasma_frequency_eV": 4.22, "resistivity_times_mean_free_path_along_best_axis_1e-16_ohm_m2": 15.4, "resistivity_times_mean_free_path_along_worst_axis_1e-16_ohm_m2": 18.7}, "ground_state": {"method": "r²SCAN", "program": "dft", "energy_above_hull_meV_per_atom": 45, "magnetic_order": "none"}, "notes_on_the_results": {"notes": ["The plasma frequency is 4.22 eV in the ab plane and 3.78 along c, with a root mean square of 4.08. On their own k-mesh, these sums have 0.35 states per eV and atom at the Fermi level.", "The resistivity times λ is 15.4 × 10⁻¹⁶ Ω m² in the ab plane and 18.7 along c, with a harmonic mean of 16.4.", "The remaining notes are on the crystal's structure and ground state.", "The crystal lies 45 meV per atom above another structure of this formula, one from the Materials Project in space group Pnma."]}, "run_times": {"this_property": ["r²SCAN single point with band energies, 17 runs (32 atoms, 108 k-points): from 17 s (bands at 30 k-points) to 1.9 min (bands at 650 k-points) on 16 vCPUs, summing to 20 min.", "BoltzTraP2, band interpolation and Boltzmann transport, 5 runs (32 atoms): from 3 s (10 bands, 30 irreducible k-points) to 13 s (11 bands, 1,300 irreducible k-points) on 4 vCPUs (AMD EPYC), summing to 32 s.", "BoltzTraP2, band interpolation and Boltzmann transport (32 atoms, 11 bands, 3,458 irreducible k-points): 38 s on 32 vCPUs (AMD EPYC).", "Together these used 5.7 vCPU-hours."]}}